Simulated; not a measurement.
{"formula": "TmPdGa2", "space_group": "Cmcm", "property": "surface energy and work function", "of": {"face": "(1 1 0)", "termination": "2 Ga, with Pd at 0.68 Å beneath it as cut"}, "method": {"name": "r²SCAN on a slab", "program": "our DFT code", "known_error": "In our r²SCAN tests, work functions were 0.2 eV too low on average and up to 0.7 (37 faces of 16 crystals), and five elements' mean surface energies within 21% of measurement; compounds' are untested."}, "notes": ["The surface stress is rough: in our test on one face of a metal, it went from 0.8 to 1.9 N/m with the mesh and the thickness.", "The cut breaks 22.5 Tm–Ga (2.97 to 3.32 Å), 11.2 Pd–Ga (2.64 Å), 5.6 Ga–Ga (2.64 Å) and 5.6 Tm–Pd (3.03 Å) bonds per nm², for the two new faces together.", "The slab is bare and stoichiometric. A learned potential (PET-OMat) chose its cut and starting positions, from which r²SCAN relaxed it. A reconstruction may have been missed, and no other thickness was tried.", "The remaining notes are on the crystal's structure and ground state.", "Tm is calculated as trivalent, with its 4f electrons held in the core, so their moment and levels are left out. Its PAW file is pslibrary's, regenerated with an added f projector that was set by agreement with VASP."], "structure": {"cell": {"a": 4.36, "b": 9.983, "c": 6.539}, "sites": [["Tm", "4c", 0, 0.0874, 0.25], ["Pd", "4c", 0, 0.7987, 0.25], ["Ga", "8f", 0, 0.3726, 0.0535]], "relaxed_in": "r²SCAN", "starting_structure": "a measured one from the Crystallography Open Database", "slab": {"atoms": 24, "thickness_A": 12.0, "surface_cell": {"a": 5.45, "b": 6.54, "gamma": 90.0}}}, "values": {"surface_energy_J_per_m2": 1.59, "work_function_eV": 4.58, "tensile_surface_stress_averaged_over_directions_N_per_m": 0.6, "outer_atoms_move_out_from_slab_middle_A": {"Ga": -0.14}}, "ground_state": {"method": "r²SCAN", "program": "our DFT code", "energy_above_hull_meV_per_atom": 0, "magnetic_order_without_4f_moments": "none"}, "notes_on_the_results": {"notes": ["Another cut of this face gives 1.57 J/m²."]}, "run_times": {"this_property": ["The learned potential PET-OMat, first guess at the structure, which DFT may not use (8 atoms): 9 s on 4 vCPUs (AMD EPYC).", "The learned potential PET-OMat, screening and relaxations of candidate slabs, 3 runs (at most 112 atoms): from 38 s (1 face) to 2.5 min (13 faces) on 16 vCPUs (AMD EPYC), summing to 4.0 min.", "Our DFT code, r²SCAN relaxation in a fixed cell, 5 runs (cell with vacuum): from 33 s (24 atoms, 54 k-points, 5 steps) to 69 s (24 atoms, 42 k-points, 5 steps) on 16 vCPUs (Intel Xeon), summing to 4.0 min.", "Our DFT code, r²SCAN single point, 8 runs: from 19 s (8 atoms, 1,521 k-points) to 89 s (24 atoms, 117 k-points, cell with vacuum) on 16 vCPUs (Intel Xeon), summing to 7.1 min.", "Together these used 4.0 vCPU-hours.", "These runs were for 5 cuts of its faces together."]}}